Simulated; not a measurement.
{"formula": "Y2Ni3IrAs4", "space_group": "P-4m2", "property": "plasma frequency and Fermi velocity", "method": {"name": "r²SCAN", "program": "The DFT code and BoltzTraP2 26.3.1", "known_error": "In our tests on 28 metals, its plasma frequencies missed the measured ones by 13% in the median and were mostly too high, most of all in the magnets Fe and FeSn, at 1.7 and 2.6 times the measured."}, "notes": ["BoltzTraP2 interpolated the bands from 1088 irreducible k-points. The sums over the Fermi surface are at 300 K, without spin–orbit coupling. The plasma frequency is Drude's, unscreened. All electrons are taken to have one mean free path λ, which isn't calculated. Correlations that make electrons heavier are left out.", "These are the figures of the magnetic order that is given, and can change much with that order."], "caution": "The crystal's structure or ground state is in some doubt; see the notes after the results.", "values": {"plasma_frequency_eV": 3.27, "rms_fermi_velocity_1e5_m_per_s": 3.96, "resistivity_times_mean_free_path_1e-16_ohm_m2": 20.5, "lowest_plasma_frequency_eV": 2.86, "highest_plasma_frequency_eV": 3.45, "resistivity_times_mean_free_path_along_best_axis_1e-16_ohm_m2": 16.8, "resistivity_times_mean_free_path_along_worst_axis_1e-16_ohm_m2": 37.0}, "structure": {"cell": {"a": 4.169, "c": 9.425}, "sites": [["Y", "2g", 0, 0.5, 0.2538], ["Ni", "1a", 0, 0, 0], ["Ni", "2g", 0, 0.5, 0.6171], ["Ir", "1b", 0.5, 0.5, 0], ["As", "1c", 0.5, 0.5, 0.5], ["As", "1d", 0, 0, 0.5], ["As", "2g", 0, 0.5, 0.8609]], "relaxed_in": "r²SCAN", "starting_structure": "a calculated one from the Alexandria database"}, "ground_state": {"method": "r²SCAN", "program": "dft", "energy_above_hull_meV_per_atom": 98, "magnetic_order": "antiferromagnetic", "kind_of_order_is_decided_in_this_method": false}, "notes_on_the_results": {"notes": ["The plasma frequency is 3.45 eV in the ab plane and 2.86 along c, with a root mean square of 3.27. On their own k-mesh, these sums have 0.43 states per eV and atom at the Fermi level.", "The resistivity times λ is 16.8 × 10⁻¹⁶ Ω m² in the ab plane and 37.0 along c, with a harmonic mean of 20.5.", "The remaining notes are on the crystal's structure and ground state.", "The magnetic order is undecided, since the lowest states are too close to rank with confidence. DFT often gives a metal weak moments that the real one lacks, so this one's may not be real."]}, "run_times": {"this_property": ["r²SCAN single point with band energies, 12 runs (20 atoms, 288 k-points, spin-polarised): from 64 s (bands at 40 k-points) to 3.0 min (bands at 320 k-points) on 16 vCPUs, summing to 27 min.", "BoltzTraP2, band interpolation and Boltzmann transport, 5 runs (20 atoms, 20 bands): from 5 s (40 irreducible k-points) to 22 s (1,088 irreducible k-points) on 4 vCPUs (AMD EPYC), summing to 49 s.", "Together these used 7.3 vCPU-hours."]}}